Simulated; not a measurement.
{"title": "H* + H* → H₂(g), at two neighbouring top atoms (Ga–H and Ga–H) on H-covered In₀.₂₅Ga₀.₇₅N(0001)", "sort": "recombinative desorption", "process": "epitaxy on In₀.₂₅Ga₀.₇₅N from the vapour, or its doping, pretreatment or contamination", "equation": "H* + H* → H₂(g)", "surface": "H-covered In₀.₂₅Ga₀.₇₅N(0001): the face that ends in Ga. Three top atoms in four bear H. The site is two neighbouring top atoms (Ga and Ga), which each bear H. In the equation, * marks a group on the surface.", "series": [{"series": "recombinative desorption, as the crystal changes (reaction: H* + H* → H₂(g); face: (0001); cover of the other sites: H; site: two neighbouring top atoms)", "what_changes": "the crystal", "here": "In₀.₂₅Ga₀.₇₅N, at two neighbouring top atoms (Ga–H and Ga–H), with one top atom in four uncovered"}, {"series": "recombinative desorption, as the reaction changes (crystal: In₀.₂₅Ga₀.₇₅N; face: (0001); cover of the other sites: H; site: two neighbouring top atoms)", "what_changes": "the reaction", "here": "H* + H* → H₂(g), at two neighbouring top atoms (Ga–H and Ga–H), with one top atom in four uncovered"}], "method": {"slab": "The slab has 8 atomic layers, and was built at the weighted mean of the r²SCAN+rVV10 lattice constants of GaN and InN. Its atoms are in one fixed random arrangement, apart from the site's, and other arrangements would give other values. Its lowest two layers are held, as is the underside's ending of H on three dangling bonds in four and BF₃ on the fourth. The top's reconstruction and cover were chosen, and weren't tested against others. For this record DFT relaxed all but the 45 held atoms of the slab's 126 (Ga₃₆In₁₂B₃N₄₈H₁₈F₉), in a periodic cell of 11.32 by 11.32 Å at 120° (1.11 nm²) that is 25 Å high.", "dft": "Plane-wave PAW DFT in our DFT code, with a cutoff of 570 eV (around which the plane waves fade out), a 2×2 mesh of k-points shifted from Γ by 0.5 and 0.5 of a step, Gaussian smearing of 0.02 eV and a dipole correction. Each gas is one molecule in a box, at the same cutoff. Structures were converged on r²SCAN+rVV10's own forces, to 0.03 eV/Å unless a doubt says otherwise, by our optimiser, in which a learned potential only chooses the next point. Each energy is then a single point with a search for lower electronic states, magnetic ones included. The values in HSE06-D3(BJ), rev-vdW-DF2 and RPBE are such single points on r²SCAN+rVV10's structures, and not those methods' own minima or saddles. RPBE has no dispersion term, so can put a state that dispersion binds, as it does a large adsorbed molecule, far too high.", "search": "Paths were searched with the potential PET-MAD (PET-MAD-S 1.6, learned from r²SCAN without spin), with D3(BJ) added. From 1 choice of reacting atoms it relaxed 95 poses with the bonds half made, tried to climb from 1 of them to saddles, and drove the bonds from 10 other starts, and found 11 paths, repeats included. One of the lowest paths was then tried in DFT. Each saddle has a negative curvature in DFT, and was followed down on both sides. A lower path, or another reaction altogether, may exist.", "zero_point_terms": "They are harmonic, from the vibrations of 9 atoms at and around the reacting bonds, with all the others held. Each is for r²SCAN+rVV10's own states, and needn't suit a method whose value is between others."}, "known_errors": ["This sort of step missed our check against measurements. Against 6 measured barriers to the desorption of H₂ from Si, Ge and diamond, and of HCl and HBr from Ge, with zero-point terms added and the lowest of our mechanisms for each, r²SCAN+rVV10 was off by 0.33 eV on average (15% of their mean size), and too high in 4. On the same structures the error was 0.34 eV (15%) in HSE06-D3(BJ), 0.43 eV (19%) in rev-vdW-DF2, 0.49 eV (21%) in RPBE. Of 8 differences over 0.3 eV between those cases, r²SCAN+rVV10 had the right sign in 8, and was off by 0.63 eV (39%) on average. Most of the references rest on desorption peaks with an assumed prefactor, and are uncertain by about 15%. The largest misses, on diamond, are each for one mechanism. ", "In 94 random steps of this kind, a second search with two to four times the tries found a path more than 0.1 eV lower, or one with no barrier, in 6, where barriers averaged 1.0 eV. Six slower ones hadn't ended, and neither search can find a mechanism that wasn't among its routes.", "On our structures, mostly of non-metals, VASP's single points repeated 133 of r²SCAN+rVV10's barriers to 0.008 eV on average (1% of their mean size), and 159 reaction energies to 0.012 eV (1%). A finer k-mesh moved such values by under 0.01 eV on average (under 1%), and by 0.17 eV at most.", "Energies are electronic ones, extrapolated to no smearing, with no zero-point, thermal or entropy terms and no spin–orbit coupling. They hold for this slab and coverage, and the slab's size wasn't varied for this case."], "reacting_bonds": {"site_and_mechanism": "the two groups join and leave", "bonds_to_form": ["H125–H126"], "bonds_to_break": ["Ga6–H125", "Ga3–H126"]}, "outcome": "One saddle was found on the path.", "values": [{"quantity": "barrier", "definition": "The energy of the saddle less that of the surface before the step.", "eV": {"r²SCAN+rVV10": 2.44, "HSE06-D3(BJ)": 2.57, "rev-vdW-DF2": 2.24, "RPBE": 2.16}, "agreement": "The slab's 3 methods with dispersion span 0.33 eV, or 14% of r²SCAN+rVV10's value.", "zero_point_term_to_add_eV": {"r²SCAN+rVV10": -0.09}}, {"quantity": "reverse barrier", "definition": "The energy of the saddle less that of the path's end.", "eV": {"r²SCAN+rVV10": 0.36, "HSE06-D3(BJ)": 0.35, "rev-vdW-DF2": 0.33, "RPBE": 0.3}, "agreement": "The slab's 3 methods with dispersion span 0.03 eV, or 8% of r²SCAN+rVV10's value.", "zero_point_term_to_add_eV": {"r²SCAN+rVV10": -0.03}}, {"quantity": "reaction energy", "definition": "The energy of the products apart less that of the surface before the step. It's negative where the step releases energy. The surface after is the lowest of 2 relaxed forms.", "eV": {"r²SCAN+rVV10": 2.27, "HSE06-D3(BJ)": 2.45, "rev-vdW-DF2": 2.03, "RPBE": 1.79}, "agreement": "The slab's 3 methods with dispersion agree on the sign, and span 0.42 eV, or 19% of r²SCAN+rVV10's value. RPBE, without dispersion, has the same sign as r²SCAN+rVV10.", "zero_point_term_to_add_eV": {"r²SCAN+rVV10": -0.15}}, {"quantity": "reaction energy before anything leaves", "definition": "The energy of the path's end less that of the surface before the step.", "eV": {"r²SCAN+rVV10": 2.07, "HSE06-D3(BJ)": 2.22, "rev-vdW-DF2": 1.9, "RPBE": 1.86}, "agreement": "The slab's 3 methods with dispersion agree on the sign, and span 0.32 eV, or 15% of r²SCAN+rVV10's value. RPBE, without dispersion, has the same sign as r²SCAN+rVV10.", "zero_point_term_to_add_eV": {"r²SCAN+rVV10": -0.06}}, {"quantity": "desorption energy of what leaves", "definition": "The energy of the products apart less that of the path's end. It includes the surface's relaxation afterwards, and no barrier to it was searched for.", "eV": {"r²SCAN+rVV10": 0.2, "HSE06-D3(BJ)": 0.22, "rev-vdW-DF2": 0.12, "RPBE": -0.07}, "agreement": "The slab's 3 methods with dispersion agree on the sign, and span 0.10 eV, or 50% of r²SCAN+rVV10's value. RPBE, without dispersion, has the opposite sign to r²SCAN+rVV10.", "zero_point_term_to_add_eV": {"r²SCAN+rVV10": -0.08}}], "rate_constants": {"about": "log₁₀ of rates in s⁻¹ over one saddle at one site, by harmonic transition-state theory. Each takes its method's energies, and r²SCAN+rVV10's quantum vibrations of the atoms that the zero-point terms cover, with those under 50 cm⁻¹ raised to that. The spread is that of the methods with dispersion. It isn't the whole error, since tunnelling, other paths, anharmonic motion and the other atoms' entropy are left out. None is given where a barrier is too low for the theory, or from a molecule that the method binds by under 3kT. They haven't been checked against measurements, and aren't rates of growth or etching.", "tables": [{"of": "From the surface before the step over the saddle.", "rates": [{"celsius": 700, "log10_per_second": {"r²SCAN+rVV10": 2.2, "HSE06-D3(BJ)": 1.5, "rev-vdW-DF2": 3.2, "RPBE": 3.6}, "spread_in_decades": 1.7}, {"celsius": 900, "log10_per_second": {"r²SCAN+rVV10": 4.4, "HSE06-D3(BJ)": 3.8, "rev-vdW-DF2": 5.2, "RPBE": 5.5}, "spread_in_decades": 1.4}, {"celsius": 1100, "log10_per_second": {"r²SCAN+rVV10": 5.9, "HSE06-D3(BJ)": 5.4, "rev-vdW-DF2": 6.6, "RPBE": 6.9}, "spread_in_decades": 1.2}]}]}, "states": {"about": "All of these are r²SCAN+rVV10's, unless a key names another method. An atom's number is its place in the cell, and a bonded neighbour is any atom within about 1.3 times the sum of the covalent radii, which at a saddle can be a mere contact. Energies count from the surface before the step, with any arriving gas far away. An imaginary wavenumber is from DFT's curvature along a direction that the optimiser's model gave, so its size is a lower limit. Stiff vibrations are the harmonic ones above 1300 cm⁻¹, of the atoms around the reacting bonds alone. Atoms' moments are Hirshfeld's. A slab's gap and edges are those of the whole thin slab at its k-points, surface states and underside included, so they aren't the material's own. Those points omit Γ, so they can overstate even the slab's gap, and serve only to compare states. Where a molecule has no bound empty level, its LUMO is a state of its box. The dipole is the whole cell's, and is positive where its positive end is on top.", "in_order": [{"state": "the surface before the step", "is": "a minimum", "energy_eV": 0.0, "lengths_Å": {"H125–H126": 3.1, "Ga6–H125": 1.55, "Ga3–H126": 1.55}, "stiff_vibrations_per_cm": [1964, 1976], "bonded_neighbours_Å": {"Ga3": "H126 1.55, N17 1.95, N13 1.99, N15 2.00", "Ga6": "H125 1.55, N17 1.97, N16 2.00, N20 2.01", "H125": "Ga6 1.55", "H126": "Ga3 1.55"}, "bader_charges_e": {"Ga3": 1.48, "Ga6": 1.48, "H125": -0.38, "H126": -0.38}, "gap_eV": {"r²SCAN+rVV10": 2.59, "HSE06-D3(BJ)": 3.41}, "band_edges_from_the_vacuum_eV": {"r²SCAN+rVV10": {"highest_filled": -6.94, "lowest_empty": -4.35}, "HSE06-D3(BJ)": {"highest_filled": -7.44, "lowest_empty": -4.03}}, "dipole_e_Å": 0.73}, {"state": "the path's start", "is": "a minimum", "energy_eV": 0.0, "lengths_Å": {"H125–H126": 3.1, "Ga6–H125": 1.55, "Ga3–H126": 1.55}}, {"state": "the saddle", "is": "a saddle", "energy_eV": 2.44, "lengths_Å": {"H125–H126": 0.78, "Ga6–H125": 2.47, "Ga3–H126": 2.45}, "angles_deg": {"Ga6–H125–H126": 121, "Ga3–H126–H125": 119}, "imaginary_wavenumber_per_cm": 391, "stiff_vibrations_per_cm": [3677], "bonded_neighbours_Å": {"Ga3": "N17 1.97, N13 2.00, N15 2.00", "Ga6": "N17 1.97, N20 2.00, N16 2.00", "H125": "H126 0.78", "H126": "H125 0.78"}, "bader_charges_e": {"Ga3": 1.14, "Ga6": 1.17, "H125": -0.04, "H126": -0.04}, "moments_muB": {"cell": 0.0, "Ga3": 0.44, "Ga6": -0.43}, "gap_eV": {"r²SCAN+rVV10": 0.58, "HSE06-D3(BJ)": 1.0}, "dipole_e_Å": 0.81}, {"state": "the path's end", "is": "a minimum", "energy_eV": 2.07, "lengths_Å": {"H125–H126": 0.76, "Ga6–H125": 3.44, "Ga3–H126": 3.94}, "stiff_vibrations_per_cm": [4195], "bonded_neighbours_Å": {"Ga3": "N17 1.96, N13 1.99, N15 2.02", "Ga6": "N17 1.97, N16 2.00, N20 2.02", "H125": "H126 0.76", "H126": "H125 0.76"}, "bader_charges_e": {"Ga3": 1.11, "Ga6": 1.13, "H125": 0.0, "H126": 0.01}, "moments_muB": {"cell": 0.0, "Ga3": 0.47, "Ga6": -0.46}, "gap_eV": {"r²SCAN+rVV10": 0.85, "HSE06-D3(BJ)": 1.28}, "dipole_e_Å": 0.87}, {"state": "the surface after the step", "is": "a minimum", "bonded_neighbours_Å": {"Ga3": "N17 1.96, N13 1.99, N15 2.01", "Ga6": "N17 1.97, N16 2.00, N20 2.02"}, "bader_charges_e": {"Ga3": 1.11, "Ga6": 1.14}, "moments_muB": {"cell": 0.0, "Ga3": 0.47, "Ga6": -0.46}, "gap_eV": {"r²SCAN+rVV10": 0.8, "HSE06-D3(BJ)": 1.22}, "band_edges_from_the_vacuum_eV": {"r²SCAN+rVV10": {"highest_filled": -5.05, "lowest_empty": -4.25}, "HSE06-D3(BJ)": {"highest_filled": -5.18, "lowest_empty": -3.97}}, "dipole_e_Å": 0.8}, {"state": "the leaving gas", "is": "a molecule of H₂", "lengths_Å": {"H125–H126": 0.74}, "stiff_vibrations_per_cm": [4431], "bonded_neighbours_Å": {"H125": "H126 0.74", "H126": "H125 0.74"}, "bader_charges_e": {"H125": 0.0, "H126": 0.0}, "homo_lumo_gap_eV": {"r²SCAN+rVV10": 10.91, "HSE06-D3(BJ)": 11.49}}]}, "structures": {"about": "Positions in Å of the reacting groups and the atoms that hold them, with the vacuum along +z. The slab is periodic in its plane, so two bonded atoms may be printed a cell apart. The minima and saddles are r²SCAN+rVV10's.", "the path's start": "Ga3 1.01 1.65 16.62; Ga6 3.75 3.22 16.68; N13 1.86 0.01 15.89; N15 -0.85 1.75 15.90; N16 4.70 1.64 15.91; N17 1.96 3.19 15.87; N20 4.76 4.86 16.11; H125 3.65 3.17 18.23; H126 0.97 1.62 18.17", "the saddle": "Ga3 0.97 1.63 16.61; Ga6 3.77 3.24 16.66; N13 1.86 0.00 15.90; N15 -0.89 1.75 15.89; N16 4.71 1.63 15.92; N17 1.96 3.17 15.89; N20 4.78 4.88 16.10; H125 2.87 2.24 18.73; H126 2.20 1.85 18.72", "the path's end": "Ga3 1.05 1.66 16.62; Ga6 3.73 3.19 16.66; N13 1.87 0.00 15.90; N15 -0.84 1.75 15.93; N16 4.71 1.62 15.91; N17 1.94 3.22 15.84; N20 4.76 4.85 16.14; H125 3.66 0.30 18.52; H126 3.77 -0.44 18.53"}, "run_times": ["relaxations with the learned potential PET-MAD and D3(BJ) (126 atoms): 30 s on 8 vCPUs (Intel Xeon).", "search for the step's paths with the learned potential PET-MAD and D3(BJ) (126 atoms): 637 s on 16 vCPUs (AMD EPYC).", "r²SCAN+rVV10 relaxation in our DFT code, with the learned potential PET-MAD choosing the steps, 3 runs (124 to 126 atoms): 141 to 731 s each on 16 vCPUs (AMD EPYC 9755, Intel Xeon).", "r²SCAN+rVV10 single point in our DFT code, with a search for lower electronic states, 7 runs (124 to 126 atoms): 255 to 860 s each on 16 vCPUs (AMD EPYC, Intel Xeon).", "r²SCAN+rVV10 search for saddles and their ends in our DFT code, with the learned potential PET-MAD choosing the steps (126 atoms): 15,837 s on 16 vCPUs (AMD EPYC).", "r²SCAN+rVV10 relaxation of a molecule in our DFT code, with the learned potential PET-MAD choosing the steps (2 atoms): 15 s on 8 vCPUs (Intel Xeon).", "r²SCAN+rVV10 single point of a molecule in our DFT code, with a search for lower electronic states (2 atoms): 26 s on 8 vCPUs (Intel Xeon).", "rev-vdW-DF2 single point of a molecule in our DFT code, with a search for lower electronic states (2 atoms): 13 s on 8 vCPUs (AMD EPYC).", "RPBE single point of a molecule in our DFT code, with a search for lower electronic states (2 atoms): 8 s on 8 vCPUs (AMD EPYC).", "HSE06-D3(BJ) single point of a molecule in our DFT code, with a search for lower electronic states (2 atoms): 12 s on 8 vCPUs (AMD EPYC).", "rev-vdW-DF2 single point in our DFT code, with a search for lower electronic states (126 atoms): 97 s on 16 vCPUs (AMD EPYC).", "RPBE single point in our DFT code, with a search for lower electronic states (126 atoms): 105 s on 16 vCPUs (AMD EPYC).", "HSE06-D3(BJ) single point in our DFT code, with a search for lower electronic states (126 atoms): 29 s on one H100.", "rev-vdW-DF2 single points on 3 structures in our DFT code, with a search for lower electronic states (126 atoms): 927 s on 16 vCPUs (AMD EPYC).", "RPBE single points on 3 structures in our DFT code, with a search for lower electronic states (126 atoms): 391 s on 16 vCPUs (AMD EPYC).", "HSE06-D3(BJ) single points on 3 structures in our DFT code, with a search for lower electronic states (126 atoms): 84 s on one H100.", "r²SCAN+rVV10 force constants by finite differences in our DFT code, 4 runs (124 to 126 atoms): 966 to 9,636 s each on 16 vCPUs (AMD EPYC, Intel Xeon).", "r²SCAN+rVV10 force constants by finite differences in our DFT code (2 atoms): 31 s on 8 vCPUs (AMD EPYC)."]}